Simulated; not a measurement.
{"property": "migration barrier, by several methods", "host": "BN", "host_structure": "zinc-blende", "defect": "interstitial Pd", "charge": 2, "unpaired_electrons": 2, "definition": "The highest point of the lowest path that was found on which the guest can travel without end in at least one direction, counted from the defect's lowest form (a form is a relaxed local minimum), at a fixed charge and spin. As for diffusion in equilibrium, the path needn't pass through that form, though a guest that starts there has to get out of it first. The guest may take a host atom's site while that atom stays beside it (within 3.3 Å for the lowest form, unless the path has a lower one, and about 4.7 Å on the way, or 0.3 Å more in the larger cell). It leaves out the energy to form the defect, and any trapping at others. That path is r²SCAN's, for travel in all three dimensions. A rough first look in r²SCAN tried the charges +2, +1 and 0. This one was taken as the lowest of those over part of the gap. It needn't be the stable one at a given Fermi level.", "in_every_method": "The structures are r²SCAN's, in fixed supercells on the host's r²SCAN lattice, and the other methods' values are at those. A method shares the doubts of those that it builds on. There is no zero-point, thermal or spin–orbit term, and the two functionals have no added dispersion term. The number of unpaired electrons is held. A charged cell has a uniform background, and no correction, which would nearly cancel in a barrier.", "check_against_measurements": "Only the two functionals were set against measurements of anything like this defect. The search can miss a lower form or path, which no later method would mend, and a measured barrier can include trapping or be along a harder direction.", "methods": [{"method": "r²SCAN", "program": "dft", "how": "Plane-wave PAW DFT, on the host's r²SCAN lattice, with the supercell fixed and all atoms free. Forms were relaxed from many starts and joined by climbing-image elastic bands, in r²SCAN at 420 eV, in 128 sites with one mean-value k-point. The search then went on from its low forms and hops in 432 sites with the Γ point. In all it took 278 relaxations and 274 bands in r²SCAN. r²SCAN's barrier is from single points on the deciding structures, at 520 eV with one mean-value k-point. Those runs were made earlier, and aren't among the times below.", "known_error": "It missed 10 loosely measured barriers of interstitials, most in nitrides, by 0.43 eV on average (at worst 1.15 too low).", "doubts": ["Some of these results are doubtful; see the notes after them."], "barrier_eV": 2.39, "notes_on_the_results": {"doubts": ["If the spin changes on the way, to 0 unpaired electrons, the barrier in r²SCAN could be as low as 2.29 eV. The crossing between the spins wasn't calculated.", "In HSE06 the form with 0 unpaired electrons is 0.10 eV lower, and its own barrier is 2.36 eV. That was in the earlier runs, in which HSE06 also relaxed the structures."]}}, {"method": "HSE06", "program": "dft", "how": "r²SCAN's value, plus the change from r²SCAN to HSE06 in self-consistent single points, in 128 sites at 520 eV with one mean-value k-point.", "known_error": "With its own structures it did about as well as r²SCAN on those.", "barrier_eV": 2.41}, {"method": "RPA+ on r²SCAN's orbitals", "program": "dft", "how": "r²SCAN's value, plus the change from r²SCAN to exact exchange with random-phase correlation and a local short-range correction, evaluated once on r²SCAN's orbitals. That is for the whole cell of 128 sites at 500 eV, without the cores' correlation, at the one k-point (½, ½, 0).", "known_error": "It wasn't checked on this sort of defect, and was no nearer than r²SCAN to other guests' measured barriers. Another k-point moved its change by up to 0.24 eV in a test with a small gap, and by 0.03 or less in four others.", "doubts": ["Some of these results are doubtful; see the notes after them."], "barrier_eV": 2.23, "each_run_with_its_scf": ["23.2 minutes on 32 vCPUs, with 27 GiB", "14.4 minutes on 32 vCPUs, with 27 GiB"], "notes_on_the_results": {"doubts": ["The program warned of lost_moment, as given below."]}}, {"method": "RPA+ on HSE06's orbitals", "program": "dft", "how": "HSE06's value, plus the change from HSE06 to exact exchange with random-phase correlation and a local short-range correction, evaluated once on HSE06's orbitals. That is for the whole cell of 128 sites at 500 eV, without the cores' correlation, at the one k-point (½, ½, 0).", "known_error": "It wasn't checked on this sort of defect, and was no nearer than r²SCAN to other guests' measured barriers. Other k-points moved its change by up to 0.05 eV in five hops in Si and Ge.", "doubts": ["Some of these results are doubtful; see the notes after them."], "barrier_eV": 2.23, "each_run_with_its_scf": ["28.4 minutes on 32 vCPUs, with 34 GiB", "43.6 minutes on 32 vCPUs, with 34 GiB"], "notes_on_the_results": {"doubts": ["The program warned of lost_moment, as given below."]}}, {"method": "CCSD(T) embedded in RPA+", "program": "dft", "how": "The value in RPA+ on HSE06's orbitals, plus the change when coupled cluster with singles, doubles and perturbative triples replaces it for 56 electrons on and around 1 Pd, 7 B and 5 N, in the same cell and at the same k-point. It keeps about 8 to 11 virtual natural orbitals for each occupied one, with an MP2 correction for more. The rest of the crystal stays in RPA+.", "known_error": "It wasn't checked on this sort of defect, and was no nearer than r²SCAN to other guests' measured barriers. A larger region or more virtual orbitals moved it by up to 0.03 eV in five simple closed-shell hops.", "doubts": ["Some of these results are doubtful; see the notes after them."], "barrier_eV": 2.14, "each_run_with_its_scf_and_rpa": ["72.0 minutes on 60 vCPUs, with 93 GiB", "44.7 minutes on 60 vCPUs, with 90 GiB"], "notes_on_the_results": {"doubts": ["The program warned of embedding_orbital_count_uncertain and lost_moment, as given below."]}}], "warnings_in_those_runs": {"lost_moment": "An atom or the cell lost its initial magnetic moment.", "correlation_precision": "With these settings, the correlated method runs partly below double precision.", "embedding_orbital_count_uncertain": "The ccsd_t region doesn't have a well-defined number of occupied orbitals, so its energy can jump between runs."}, "structures": {"about": "r²SCAN's places in the smaller cell, in Å, of the atoms near the change, at the minimum and then at the saddle, where like atoms are paired by nearness. The saddle needn't lie beside the minimum, so the arrows needn't show a single hop, and an atom's periodic image may be nearer to the guest than the place that is shown. A star marks CCSD(T)'s region.", "unit_cell_ang": [[3.61, 0.0, 0.0], [0.0, 3.61, 0.0], [0.0, 0.0, 3.61]], "supercell_ang": [[0.0, 7.219, 7.219], [7.219, 0.0, 7.219], [7.219, 7.219, 0.0]], "atoms": ["Pd* 0.00 0.00 0.00 → 1.33 -0.35 -0.54", "B* 1.03 -1.18 -1.18 → 0.80 -1.95 -1.09", "N* -0.54 1.46 1.46 → -0.34 0.09 0.13", "N* 0.64 1.81 1.81 → -0.07 1.77 1.76", "N* -0.03 -1.94 -1.94 → -0.14 -2.07 -2.02", "B* 1.06 2.74 2.75 → 0.87 2.62 2.61", "B* 1.39 0.96 0.96 → 0.76 0.92 0.94", "N* 1.79 -1.93 -0.11 → 1.78 -2.26 -0.11", "B* -1.14 -1.19 0.98 → -1.02 -1.01 0.85", "B* -1.14 0.98 -1.19 → -1.00 0.84 -0.99", "B* -1.12 0.70 2.62 → -0.96 0.80 2.63", "B* -1.12 2.62 0.70 → -0.96 2.64 0.80", "N* 1.79 -0.11 -1.93 → 2.01 0.09 -2.22", "B 2.74 0.79 -1.04 → 2.82 0.91 -1.12", "B 0.88 -2.83 -2.83 → 0.89 -2.90 -2.92", "B -0.93 -2.84 -1.02 → -1.03 -2.90 -0.99", "B 2.74 -1.04 0.79 → 2.79 -0.92 0.91", "N 1.86 3.58 1.71 → 1.77 3.50 1.69", "N 1.86 1.71 3.58 → 1.77 1.69 3.50", "B 2.69 -2.83 -1.02 → 2.75 -2.94 -1.06", "B 0.86 -2.83 0.79 → 0.83 -2.94 0.87", "N 1.90 1.73 -0.16 → 1.77 1.76 -0.11", "N -1.99 1.74 -0.19 → -1.88 1.74 -0.10", "N -1.99 -0.19 1.74 → -1.88 -0.11 1.74", "N 1.78 -3.72 -1.91 → 1.78 -3.78 -1.96", "N -0.03 -3.72 -0.11 → -0.07 -3.78 -0.10", "N 1.90 -0.16 1.74 → 1.76 -0.09 1.75", "B 2.69 -1.02 -2.83 → 2.73 -1.01 -2.90", "N 3.60 -0.12 -0.12 → 3.63 -0.09 -0.12", "N -0.01 3.50 3.50 → -0.04 3.48 3.48", "N -1.87 3.50 1.69 → -1.85 3.52 1.69", "N -1.87 1.69 3.50 → -1.84 1.71 3.50", "B -2.84 0.77 0.77 → -2.76 0.80 0.80", "B 2.76 2.66 0.80 → 2.69 2.62 0.80", "B 2.76 0.80 2.66 → 2.69 0.81 2.63", "N -1.86 -0.11 -1.94 → -1.83 -0.12 -1.91", "N -1.86 -1.94 -0.11 → -1.85 -1.93 -0.11", "N -0.05 3.46 -0.09 → -0.04 3.51 -0.11", "N -0.05 -0.09 3.46 → -0.04 -0.11 3.50", "N -0.04 -1.94 1.72 → -0.03 -1.92 1.69", "B -0.93 -1.02 -2.84 → -0.95 -0.99 -2.84", "B 0.86 0.79 -2.83 → 0.89 0.84 -2.89", "N -0.04 1.72 -1.94 → -0.02 1.69 -1.91", "B 0.87 -4.62 -1.01 → 0.86 -4.67 -1.02", "N 1.78 -1.91 -3.72 → 1.78 -1.93 -3.74", "B -2.77 2.60 2.60 → -2.75 2.61 2.59", "N 3.58 -1.91 -1.91 → 3.58 -1.92 -1.92", "B 0.87 4.40 0.80 → 0.87 4.41 0.79", "B 0.87 0.80 4.40 → 0.87 0.78 4.40", "B -2.77 -1.02 -1.02 → -2.75 -1.02 -1.01", "B -0.93 2.58 4.39 → -0.94 2.59 4.40", "B -0.93 4.39 2.58 → -0.94 4.41 2.59", "B 0.87 -1.01 2.61 → 0.86 -1.03 2.62", "B 0.87 2.61 -1.01 → 0.86 2.63 -1.02", "N -0.03 -0.11 -3.72 → -0.02 -0.12 -3.72", "N 3.61 1.71 1.71 → 3.58 1.69 1.70", "N -3.67 1.69 1.69 → -3.65 1.70 1.69", "B 4.50 -1.02 -1.02 → 4.50 -1.03 -1.02"]}, "run_times": ["r²SCAN single point, in the DFT code, 2 runs (129 atoms): 13 to 14 s each on 16 vCPUs (AMD EPYC).", "HSE06 single point, in the DFT code, 2 runs (129 atoms): 56 to 68 s each on 16 vCPUs (AMD EPYC).", "RPA+ single point on r²SCAN's orbitals, in the DFT code, 2 runs (129 atoms): 868 to 1,394 s each on 32 vCPUs (AMD EPYC, Intel Xeon).", "RPA+ single point on HSE06's orbitals, in the DFT code, 2 runs (129 atoms): 1,702 to 2,616 s each on 32 vCPUs (AMD EPYC, Intel Xeon).", "CCSD(T) within RPA+ single point on HSE06's orbitals, in the DFT code, 2 runs (129 atoms): 2,683 to 4,324 s each on 60 vCPUs (AMD EPYC, Intel Xeon)."]}